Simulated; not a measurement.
{"formula": "Y3InSe2", "space_group": "Immm", "property": "orbital make-up of the electronic states", "method": {"name": "r²SCAN+rVV10, with Löwdin's projections of the states", "program": "our DFT code", "known_error": "In our tests on 61 crystals, our DFT code and VASP agreed within 0.05 eV on a centre and 1 point on a share nine times in ten, but another choice of orbitals often changes a share by 10 to 60% of itself, and typically moves a centre by 0.1 eV, or by 0.3 for an early metal's d and 0.7 for a metal's p."}, "notes": ["Our DFT code projects the states on free atoms' orbitals, made orthogonal by Löwdin's method, and our own script averages over energy, so counts and shares are approximate.", "A shell's centre is the mean energy of the middle 80% of its filled states, over all its element's atoms, and its marks are the means around their 10% and 90% points. Its count includes its share of the bonds, so a formally empty shell has one too.", "Energies are from the Fermi level, and states are counted down to −17 eV. A shell may have gaps between its marks, so its centre is a mean and needn't be a level. Weight in a distant band can pull a mark far out, and the centre too.", "Densities of states are of both spins, and are converged to about 5%, except beside narrow peaks and in dips. Those at the Fermi level are averaged over about 0.1 eV, so beside a steep edge they take in its tail.", "The rest of the states lies in shells that aren't named, such as most elements' outer s, or in no orbital, as between the atoms. Most metals' empty p shells aren't projected on, so their neighbours' counts and shares take in part of that weight.", "The d shell of Y is wide enough to take in part of the neighbours' states, so its weight in the filled states and at the Fermi level can be too high.", "These states are calculated without spin–orbit coupling, which would split In 5p and Se 4p."], "structure": {"cell": {"a": 4.02, "b": 5.93, "c": 12.911}, "sites": [["Y", "2a", 0, 0, 0], ["Y", "4i", 0, 0, 0.3251], ["In", "2d", 0.5, 0, 0.5], ["Se", "4j", 0.5, 0, 0.1658]], "relaxed_in": "r²SCAN+rVV10", "starting_structure": "a calculated one from the Alexandria database"}, "values": {"filled_shells": {"Y 4d": {"electrons_per_atom": 2.1, "centre_eV": -2.93, "lower_mark_eV": null, "upper_mark_eV": -0.6}, "In 5s": {"electrons_per_atom": 1.2, "centre_eV": -5.6, "lower_mark_eV": -6.6, "upper_mark_eV": -4.4}, "In 5p": {"electrons_per_atom": 2.5, "centre_eV": -1.35, "lower_mark_eV": -4.1, "upper_mark_eV": -0.6}, "Se 4p": {"electrons_per_atom": 4.6, "centre_eV": -4.66, "lower_mark_eV": -5.7, "upper_mark_eV": -3.9}}, "states_at_the_fermi_level_per_eV_per_atom": 0.2, "mean_states_per_eV_per_atom_in_ranges_from_the_fermi_level": {"−1.5 to 0 eV": 0.57, "−0.3 to 0 eV": 0.21, "0 to 0.3 eV": 0.2, "0 to 1.5 eV": 0.46}, "shares_at_the_fermi_level_percent": {"Y 4d": 72, "In 5p": 17, "Se 4p": 6, "the rest": 5}, "states_at_the_fermi_level_per_eV_per_atom_of_its_element": {"Y 4d": 0.29, "In 5s": 0.003, "In 5p": 0.2, "Se 4p": 0.034}}, "ground_state": {"method": "r²SCAN+rVV10", "program": "our DFT code", "energy_above_hull_meV_per_atom": 12, "magnetic_order": "none"}, "notes_on_the_results": {"notes": ["Part of Y 4d lies far down, among the s bands, which pull its lower mark down to −8.6 eV, so that isn't given as a value.", "Within 1.5 eV of the Fermi level the density of states, per eV and atom and averaged over about 0.1 eV, is highest (1.10) at −1.20 eV. It stays above half of that from −1.53 to −0.78 eV, which reaches beyond those 1.5 eV. Within 1.5 eV of the Fermi level it is lowest (0.20) at +0.05 eV."]}, "run_times": {"this_property": ["Our DFT code, r²SCAN+rVV10 single point with density of states (6 atoms, 9×9×9 k-mesh, 17×17×17 k-mesh for the density of states): 21 s on 16 vCPUs (AMD EPYC)."]}}